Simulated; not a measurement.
{"formula": "La4CBiSb", "space_group": "Cmcm", "property": "Bader charges", "method": {"name": "r²SCAN+rVV10, with Bader's analysis of the density", "program": "our DFT code", "known_error": "In our tests on over 100 crystals, our DFT code's and VASP's mean charges of an element differed by 0.01 e in the median, and by about 0.3 e at most, in perchlorates, where our DFT code's match a calculation with all the electrons."}, "notes": ["Sites are numbered by element in the order of the structure's list, and are given only where an element's atoms differ by 0.05 e or more.", "A Bader charge is not an oxidation state: in a salt it's usually smaller, and in an alloy it also counts how the atoms share the space.", "Our own script averages the atoms' charges, and gives any maximum of the density on a bond between two like atoms of a non-metal or metalloid to those atoms.", "Electrons between the atoms, as in an electride, count as an atom's unless the density has a maximum there.", "The values leave out spin–orbit coupling.", "The remaining notes are on the crystal's structure and ground state.", "r²SCAN+rVV10 can give a metal moments that are too large, or that the real one lacks, and can choose the wrong order."], "structure": {"cell": {"a": 7.071, "b": 17.331, "c": 7.056}, "sites": [["La", "4c", 0, 0.0803, 0.25], ["La", "4c", 0, 0.4139, 0.25], ["La", "8d", 0.25, 0.25, 0], ["C", "4c", 0, 0.2758, 0.25], ["Bi", "4c", 0, 0.6089, 0.25], ["Sb", "4c", 0, 0.8903, 0.25]], "relaxed_in": "r²SCAN+rVV10", "starting_structure": "a calculated one from the Alexandria database"}, "values": {"mean_charges_e": {"La": 1.38, "C": -1.91, "Bi": -1.76, "Sb": -1.86}, "charges_of_unlike_sites_e": {"La1": 1.33, "La2": 1.51, "La3": 1.34}, "mean_basin_volumes_Å3": {"La": 25.5, "C": 17.3, "Bi": 48.9, "Sb": 48.0}}, "ground_state": {"method": "r²SCAN+rVV10", "program": "our DFT code", "energy_above_hull_meV_per_atom": 52, "magnetic_order": "ferromagnetic"}, "run_times": {"this_property": ["Our DFT code, r²SCAN+rVV10 single point with Bader charges (14 atoms, 200 k-points, spin-polarised): 69 s on 16 vCPUs (AMD EPYC)."]}}